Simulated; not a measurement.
{"material": "amorphous SiO₂/largely crystalline HfO₂ with an oxide layer of 50% Ac and 50% Ce, at 3.6×10¹⁴ cations/cm²", "family": "thinner and thicker dipole layers between amorphous silica and largely crystalline hafnia", "design": {"dopant": "Ce", "codopant": "Ac", "share": 50, "cations": 4}, "added_cations_1e14_per_cm2": {"Ac": 1.81, "Ce": 1.81}, "method": "Learned potentials made this structure. NEP89 quenched the two films, and PET-MAD relaxed them, and then, with every mass set to 25 u, melted the middle of the stack at 5000 K, held it at 3200 K for 4.5 ps, cooled it to 1400 K in 9 ps and then to 100 K, and relaxed it. r²SCAN at 500 eV (PAW, Γ point, dipole correction) then relaxed it for up to 12 steps, towards 0.12 eV/Å. Atoms tagged 0 stayed where the potentials put them, and those tagged 2 moved as one body. The undoped stacks' and crystalline oxides' values were calculated beforehand in the DFT code, with the same PAW files. A threshold shift is the vacuum step of a blank, which is the same stack with a layer of HfO₂, less this stack's. The blank's layer has as many cations as this one. What HSE06 adds to the blank is taken from a blank with eight. No cell was tested for whether bonds still join the silica to the hafnia.", "check_against_measurements": "At this dose the method failed its check. With La, Al and Y, mean shifts from the blank were 0.165 V off, where predicting no shift gives 0.166, though the three came out in the measured order. From the stack with no layer, which wasn't the check's zero, they were 0.05 V off. The measured values were interpolated or scaled from other doses, and the other elements and quantities are unchecked at this one. No measured shift was compared for Ac. No measured shift was compared for Ce.", "limits": "There is no silicon channel, gate metal or fixed charge, and the layer was put at the interface by hand. The potentials have no explicit long-range electrostatics. PET-MAD's energies favour large dipoles more than r²SCAN's do, so it probably exaggerates differences between layers. The slab's free faces can set its gap. The melt's height is fixed by an assumed volume for each oxide, which the added thickness mostly repeats.", "note": "This is one small glass. Its step scatters from glass to glass by 0.6 to 1.2 V, depending on the layer, so only the mean of many is a prediction. A state's shares are as the DFT code divides it among the atoms, and another division would give other shares.", "zero_of_the_shifts": "The blank only adds HfO₂ to HfO₂, which should shift nothing, yet its vacuum step lies 0.21 ± 0.05 V from that of the stack with no layer, for an unknown cause. So the zero of these shifts is unsure by about that much, and those from the blank were mostly more negative than the measured ones.", "threshold_shift_of_all_cells_V": {"mean": -0.385, "standard_error": 0.079, "cells": 124, "mean_from_the_stack_with_no_layer": -0.179}, "left_out_of_the_mean_because": "the gap was under 0.2 eV", "r2SCAN": {"vacuum_step_hafnia_less_silica_eV": 0.757, "slab_gap_eV": 0.066, "highest_filled_state_shares": {"O": 0.94, "Si": 0.01, "Hf": 0.05, "Ce": 0.0, "Ac": 0.0}, "lowest_empty_state_shares": {"O": 0.02, "Si": 0.0, "Hf": 0.0, "Ce": 0.98, "Ac": 0.0}, "threshold_shift_V": -2.027, "largest_force_left_eV_per_angstrom": 0.198, "dopants": {"Ac": {"effective_coordination_number": 6.12, "oxygen_bond_angstrom": 2.53, "share_of_its_oxygens_on_Si": 0.43, "share_of_its_oxygens_on_Hf": 0.79}, "Ce": {"effective_coordination_number": 3.89, "oxygen_bond_angstrom": 2.057, "share_of_its_oxygens_on_Si": 0.12, "share_of_its_oxygens_on_Hf": 0.88}}, "Si_O_Si_bridges": 42, "oxygens_on_one_Si": 12, "O_O_bonds": 0}, "structure_from_the_learned_potentials": {"cell_angstrom": [10.5, 10.5, 28.0], "elements": "O O Si Si O O O O O Si O O O Si Si Si O O Si O Si O O Si O Si O Si O O O O O O O Si Si O Si O Si Si Si O O O Si Si O Si O O O O Si O O Si O O O O O O Si O O O O O Si O Hf O O O O Hf Hf Hf O O O O O Hf O Hf O Hf O O O O Hf Hf O O Hf O O O Hf Hf Hf O O O O Hf O O Hf O O Hf Hf O O O O O O O O Hf O Hf O O O O Hf O O O Hf Hf O Hf O O Hf O Ce O O Ac O Ce O O O Ac O", "tags": "01011100010100111110101100111011011000000010000101000001101110110101001122121222111121212111222212121112122211222112112212211112111212212221121211111111111", "positions_angstrom": [[4.548, 9.423, 6.215], [9.766, 3.256, 9.455], [1.286, 8.733, 8.824], [0.09, 1.785, 9.838], [4.261, 4.06, 13.067], [3.674, 0.605, 10.322], [8.358, 1.677, 8.386], [8.595, 7.397, 7.679], [8.01, 4.345, 7.491], [4.588, 6.931, 10.132], [7.079, 8.586, 5.726], [9.514, 0.787, 10.661], [4.397, 6.359, 8.602], [4.321, 5.8, 7.106], [7.306, 7.595, 11.177], [2.235, 0.28, 10.966], [8.502, 6.758, 10.239], [4.051, 2.027, 16.759], [0.325, 8.239, 13.462], [0.946, 1.65, 8.368], [9.364, 7.563, 9.086], [2.76, 8.645, 8.137], [6.02, 1.427, 9.648], [3.79, 4.301, 11.554], [8.089, 6.135, 5.499], [7.242, 4.876, 6.146], [9.203, 9.081, 9.575], [4.428, 1.84, 9.67], [7.033, 6.439, 12.246], [6.336, 0.711, 5.244], [6.024, 7.683, 10.158], [3.498, 7.842, 10.92], [6.229, 2.314, 7.283], [0.6, 9.388, 14.502], [2.219, 4.391, 11.711], [0.662, 1.818, 6.757], [0.393, 9.435, 6.15], [3.767, 2.085, 8.217], [6.037, 2.273, 5.685], [2.039, 2.406, 6.181], [8.977, 3.139, 7.954], [6.831, 1.205, 8.283], [9.208, 9.706, 11.07], [0.237, 0.528, 5.851], [6.647, 10.227, 7.662], [4.456, 2.57, 5.544], [3.451, 2.866, 6.8], [9.876, 5.72, 15.075], [1.895, 8.942, 5.708], [3.09, 8.426, 12.443], [9.952, 2.892, 6.672], [6.951, 3.549, 5.174], [3.434, 4.455, 7.082], [9.718, 8.455, 5.556], [8.378, 7.651, 6.091], [4.454, 3.181, 10.544], [1.344, 1.654, 10.886], [3.227, 8.516, 6.563], [10.185, 8.976, 12.105], [1.777, 7.601, 12.936], [2.582, 10.006, 12.328], [3.613, 6.975, 6.235], [6.428, 1.618, 17.186], [4.729, 5.553, 10.997], [6.135, 9.835, 6.165], [7.271, 3.699, 12.651], [0.512, 7.299, 9.001], [9.88, 6.987, 13.974], [0.296, 9.447, 7.763], [5.799, 5.492, 6.54], [5.409, 1.762, 15.848], [1.411, 9.688, 10.089], [1.588, 0.219, 21.297], [5.423, 8.973, 20.817], [9.018, 4.604, 18.15], [0.22, 0.223, 22.769], [10.144, 6.424, 16.535], [9.426, 1.968, 22.397], [1.588, 7.219, 21.295], [9.426, 8.967, 22.399], [9.368, 7.281, 18.849], [9.096, 9.179, 17.081], [1.283, 0.247, 19.158], [1.891, 5.503, 17.388], [5.468, 7.222, 22.776], [5.323, 5.505, 18.764], [8.28, 0.218, 22.825], [2.578, 3.605, 17.23], [2.7, 1.969, 21.013], [0.18, 5.647, 18.587], [4.017, 3.803, 18.668], [3.222, 4.217, 15.468], [0.221, 7.222, 22.77], [8.28, 3.719, 22.824], [4.173, 8.967, 22.4], [6.837, 7.219, 21.302], [1.938, 2.015, 13.996], [0.173, 5.475, 20.812], [0.079, 8.995, 18.651], [7.948, 1.969, 21.013], [4.01, 7.006, 15.694], [4.092, 7.166, 18.642], [7.702, 3.666, 17.101], [1.588, 3.719, 21.296], [5.07, 1.935, 18.771], [8.28, 7.218, 22.826], [5.469, 0.221, 22.774], [7.949, 5.47, 21.012], [4.075, 0.287, 18.999], [2.149, 3.867, 13.813], [7.951, 8.968, 21.013], [5.469, 3.721, 22.776], [4.172, 5.468, 22.402], [6.329, 5.324, 17.059], [1.105, 3.689, 19.088], [4.173, 1.968, 22.402], [5.164, 8.706, 15.346], [6.579, 7.163, 19.127], [0.174, 8.973, 20.813], [5.422, 5.474, 20.818], [1.392, 7.316, 19.162], [0.22, 3.72, 22.768], [3.028, 3.72, 22.824], [3.915, 9.177, 16.922], [1.339, 8.859, 17.095], [0.124, 1.824, 18.688], [6.588, 3.63, 19.044], [6.838, 0.218, 21.302], [6.588, 0.208, 19.243], [5.193, 0.382, 15.055], [8.948, 1.998, 17.336], [3.028, 0.218, 22.824], [2.688, 7.4, 17.206], [0.173, 1.974, 20.811], [2.702, 8.969, 21.009], [9.321, 0.19, 19.114], [9.424, 5.469, 22.398], [6.837, 3.719, 21.302], [5.422, 1.974, 20.818], [5.086, 9.106, 18.694], [7.727, 9.124, 11.572], [3.027, 7.219, 22.823], [7.94, 0.199, 17.72], [2.7, 5.469, 21.011], [7.228, 4.471, 11.037], [6.462, 9.191, 17.178], [6.192, 3.068, 15.314], [2.125, 0.269, 15.566], [8.401, 5.0, 15.405], [7.982, 7.242, 17.151], [6.744, 7.517, 15.235], [4.329, 8.466, 13.458], [0.476, 4.669, 14.563], [5.735, 5.323, 14.55], [1.281, 2.069, 17.026]]}, "structure_after_r2SCAN": {"cell_angstrom": [10.5, 10.5, 28.0], "elements": "O O Si Si O O O O O Si O O O Si Si Si O O Si O Si O O Si O Si O Si O O O O O O O Si Si O Si O Si Si Si O O O Si Si O Si O O O O Si O O Si O O O O O O Si O O O O O Si O Hf O O O O Hf Hf Hf O O O O O Hf O Hf O Hf O O O O Hf Hf O O Hf O O O Hf Hf Hf O O O O Hf O O Hf O O Hf Hf O O O O O O O O Hf O Hf O O O O Hf O O O Hf Hf O Hf O O Hf O Ce O O Ac O Ce O O O Ac O", "tags": "01011100010100111110101100111011011000000010000101000001101110110101001122121222111121212111222212121112122211222112112212211112111212212221121211111111111", "positions_angstrom": [[4.548, 9.423, 6.215], [9.798, 3.276, 9.418], [1.286, 8.733, 8.824], [0.11, 1.822, 9.83], [4.568, 4.15, 12.968], [3.682, 0.608, 10.279], [8.358, 1.677, 8.386], [8.595, 7.397, 7.679], [8.01, 4.345, 7.491], [4.647, 6.983, 10.107], [7.079, 8.586, 5.726], [9.523, 0.827, 10.613], [4.397, 6.359, 8.602], [4.321, 5.8, 7.106], [7.341, 7.663, 11.159], [2.25, 0.314, 10.947], [8.509, 6.775, 10.245], [4.19, 2.451, 16.684], [0.455, 8.437, 13.464], [0.946, 1.65, 8.368], [9.371, 7.576, 9.088], [2.76, 8.645, 8.137], [6.022, 1.424, 9.642], [3.939, 4.371, 11.526], [8.089, 6.135, 5.499], [7.242, 4.876, 6.146], [9.223, 9.093, 9.577], [4.438, 1.853, 9.664], [7.061, 6.519, 12.265], [6.336, 0.711, 5.244], [6.082, 7.745, 10.118], [3.58, 7.878, 10.934], [6.229, 2.314, 7.283], [0.763, 9.615, 14.448], [2.391, 4.636, 11.708], [0.662, 1.818, 6.757], [0.393, 9.435, 6.15], [3.767, 2.085, 8.217], [6.037, 2.273, 5.685], [2.039, 2.406, 6.181], [8.977, 3.139, 7.954], [6.831, 1.205, 8.283], [9.254, 9.76, 11.062], [0.237, 0.528, 5.851], [6.647, 10.227, 7.662], [4.456, 2.57, 5.544], [3.451, 2.866, 6.8], [10.003, 5.985, 15.065], [1.895, 8.942, 5.708], [3.208, 8.531, 12.458], [9.952, 2.892, 6.672], [6.951, 3.549, 5.174], [3.434, 4.455, 7.082], [9.718, 8.455, 5.556], [8.378, 7.651, 6.091], [4.453, 3.215, 10.49], [1.366, 1.694, 10.871], [3.227, 8.516, 6.563], [10.279, 9.102, 12.082], [1.888, 7.717, 12.957], [2.653, 10.086, 12.31], [3.613, 6.975, 6.235], [6.57, 2.026, 17.106], [4.887, 5.593, 10.915], [6.135, 9.835, 6.165], [7.952, 3.555, 12.519], [0.512, 7.299, 9.001], [9.964, 7.22, 13.947], [0.296, 9.447, 7.763], [5.799, 5.492, 6.54], [5.543, 2.164, 15.774], [1.434, 9.712, 10.067], [1.81, 0.674, 21.234], [5.645, 9.428, 20.755], [9.315, 4.834, 18.127], [0.442, 0.678, 22.707], [10.3, 6.731, 16.491], [9.647, 2.423, 22.334], [1.81, 7.674, 21.233], [9.647, 9.422, 22.337], [9.567, 7.675, 18.773], [9.252, 9.598, 17.043], [1.442, 0.724, 19.068], [2.093, 5.945, 17.326], [5.69, 7.677, 22.713], [5.52, 5.977, 18.724], [8.502, 0.673, 22.762], [2.754, 4.037, 17.191], [2.922, 2.424, 20.95], [0.366, 6.05, 18.528], [4.236, 4.271, 18.574], [3.362, 4.648, 15.365], [0.443, 7.676, 22.707], [8.502, 4.174, 22.761], [4.394, 9.422, 22.338], [7.059, 7.674, 21.239], [2.09, 2.332, 13.891], [0.395, 5.93, 20.75], [0.219, 9.436, 18.62], [8.17, 2.424, 20.95], [4.216, 7.408, 15.791], [4.299, 7.64, 18.667], [7.898, 4.056, 17.051], [1.81, 4.174, 21.233], [5.269, 2.403, 18.723], [8.501, 7.673, 22.764], [5.69, 0.676, 22.711], [8.171, 5.925, 20.95], [4.263, 0.764, 18.97], [2.261, 4.174, 13.778], [8.173, 9.423, 20.951], [5.691, 4.176, 22.713], [4.394, 5.923, 22.339], [6.544, 5.759, 17.027], [1.379, 4.12, 19.038], [4.395, 2.422, 22.34], [5.32, 9.13, 15.35], [6.814, 7.597, 19.047], [0.396, 9.428, 20.75], [5.644, 5.928, 20.756], [1.597, 7.757, 19.105], [0.442, 4.175, 22.705], [3.25, 4.175, 22.761], [4.041, 9.626, 16.901], [1.46, 9.27, 17.065], [0.275, 2.298, 18.625], [6.795, 4.06, 18.987], [7.059, 0.673, 21.239], [6.777, 0.653, 19.175], [5.335, 0.764, 14.993], [9.111, 2.368, 17.211], [3.25, 0.673, 22.762], [2.844, 7.858, 17.272], [0.395, 2.429, 20.748], [2.923, 9.424, 20.947], [9.479, 0.644, 19.057], [9.646, 5.924, 22.335], [7.058, 4.174, 21.239], [5.644, 2.429, 20.755], [5.261, 9.591, 18.666], [7.781, 9.17, 11.575], [3.249, 7.674, 22.76], [8.113, 0.627, 17.644], [2.922, 5.924, 20.948], [7.252, 4.554, 11.258], [6.599, 9.615, 17.101], [6.308, 3.463, 15.213], [2.226, 0.648, 15.58], [8.543, 5.286, 15.394], [8.14, 7.679, 17.067], [6.889, 7.936, 15.178], [4.482, 8.596, 13.422], [0.577, 4.916, 14.53], [5.659, 5.752, 14.652], [1.414, 2.555, 16.955]]}, "run_times": ["melt and quench of 2 cells with the learned potential PET-MAD, 64 runs (155 atoms): 1,849 to 4,348 s each on 4 vCPUs (AMD EPYC, Intel Xeon).", "r²SCAN relaxation, 128 runs (155 atoms): 403 to 8,822 s each on 16 vCPUs (AMD EPYC, Intel Xeon).", "HSE06 single point, 4 runs (155 atoms): 722 to 1,228 s each on 16 vCPUs (AMD EPYC, Intel Xeon)."]}